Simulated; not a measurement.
{"formula": "C12H9BrN2O2S", "space_group": "P-1", "property": "effective masses", "method": {"name": "r²SCAN+rVV10 without spin–orbit coupling or phonons, as the bare bands' conductivity masses, averaged over each edge's carriers at 300 K", "program": "The DFT code and BoltzTraP2 26.3.1"}, "notes": ["A carrier's mass is the harmonic mean over directions.", "The distance to the next band is the least at one k-point, among the states within 0.1 eV of the edge.", "Values are capped at 50 mₑ. A heavier mass is only rough, and the interpolation's noise can make it far too light.", "Coordinates of k are in the reciprocal axes of the conventional cell.", "The remaining notes are on the crystal's structure and ground state.", "In a crystal of molecules, the gap in r²SCAN+rVV10 was typically 35 to 45% narrower than by G₀W₀ in our tests."], "structure": {"cell": {"a": 7.267, "b": 7.972, "c": 10.074, "alpha": 99.19, "beta": 88.73, "gamma": 91.43}, "sites": [["C", "2i", 0.0018, 0.1367, 0.3813], ["C", "2i", 0.0226, 0.1821, 0.1484], ["C", "2i", 0.0447, 0.5907, 0.3187], ["C", "2i", 0.0499, 0.743, 0.0839], ["C", "2i", 0.0804, 0.8543, 0.7393], ["C", "2i", 0.1034, 0.3536, 0.8827], ["C", "2i", 0.1058, 0.4243, 0.765], ["C", "2i", 0.1911, 0.1629, 0.3965], ["C", "2i", 0.1947, 0.6872, 0.2851], ["C", "2i", 0.1976, 0.7663, 0.1729], ["C", "2i", 0.2137, 0.2052, 0.165], ["C", "2i", 0.2963, 0.1972, 0.2875], ["H", "2i", 0.046, 0.5265, 0.4053], ["H", "2i", 0.0837, 0.8885, 0.5345], ["H", "2i", 0.2061, 0.8585, 0.9575], ["H", "2i", 0.2279, 0.8741, 0.7492], ["H", "2i", 0.2262, 0.4985, 0.7423], ["H", "2i", 0.2543, 0.1565, 0.4918], ["H", "2i", 0.3349, 0.4931, 0.9582], ["H", "2i", 0.317, 0.8407, 0.1496], ["H", "2i", 0.4437, 0.219, 0.2951], ["O", "2i", 0.3557, 0.0889, 0.9312], ["O", "2i", 0.471, 0.6858, 0.919], ["N", "2i", 0.0762, 0.8115, 0.9661], ["N", "2i", 0.2511, 0.3922, 0.9716], ["S", "2i", 0.355, 0.2413, 0.0302], ["Br", "2i", 0.4075, 0.7058, 0.3938]], "relaxed_in": "r²SCAN+rVV10", "starting_structure": "a measured one from the Crystallography Open Database"}, "values": {"electron_mass_mₑ": 4.3, "electron_masses_by_direction_mₑ": {"at 2° from c": 1.6, "at 13° from [110]": 16, "at 19° from [1−10]": "over 50"}, "electron_density_of_states_mass_mₑ": 8.2, "effective_density_of_conduction_states_at_300_K_per_cm3": 5.9e+20, "conduction_bottom_at": "zone-boundary point k = (0.5, −0.5, 0.5)", "distance_to_the_next_conduction_band_eV": 0.03, "hole_mass_mₑ": 3.3, "hole_masses_by_direction_mₑ": {"at 7° from [01−1]": 1.7, "at 7° from [011]": 3.5, "at 3° from the normal to the bc plane": 28}, "hole_density_of_states_mass_mₑ": 3.7, "effective_density_of_valence_states_at_300_K_per_cm3": 1.8e+20, "valence_top_at": "zone-boundary point k = (0, 0.5, 0)", "distance_to_the_next_valence_band_eV": 0.24}, "ground_state": {"method": "r²SCAN+rVV10", "program": "dft", "energy_above_hull_meV_per_atom": 297, "magnetic_order": "none"}, "notes_on_the_results": {"notes": ["Electrons, whose edge lies at the zone-boundary point k = (0.5, −0.5, 0.5): 1.62 mₑ at 2° from c, 16.4 at 13° from [110] and 51 at 19° from [1−10], with a harmonic mean of 4.30. Their density-of-states mass, with all bands and valleys, is 8.19 mₑ. At the edge's own wavevector, the next band lies 0.15 eV higher. Among the states within 0.1 eV of the edge, that vertical distance falls to about 0.03 eV.", "The remaining notes are on the crystal's structure and ground state.", "Its volume ends 6% smaller than in the measured structure from which it began. The calculation leaves out thermal and zero-point expansion."], "on_the_method": {"known_error": "We have no test on crystals of molecules or on bands as narrow as its electrons' and holes', whose masses depend strongly on the functional, and whose real carriers often hop as small polarons."}}, "run_times": {"this_property": ["r²SCAN+rVV10 single point with band energies, 6 runs (54 atoms, 18 k-points): from 6 s (bands at 1 k-point) to 98 s (bands at 320 k-points) on 16 vCPUs, summing to 5.2 min.", "BoltzTraP2, band interpolation and Boltzmann transport (54 atoms, 6 bands, 574 irreducible k-points): 5 s on 4 vCPUs (Intel Xeon).", "Together these used 84 vCPU-minutes."]}}